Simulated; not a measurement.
{"film": "amorphous In–Zn oxide (In:Zn = 2:1)", "defect": "one added H", "method": "Plane-wave PAW DFT in our DFT code, at the one k-point (¼, ¼, ¼) and at the film's own fixed lattice. r²SCAN found the structures, with the middle of a smooth cutoff at 330 eV in the searches and then at 540 eV. HSE06, DD-PBE0 and HISS are single points at those structures, at 510 eV. DD-PBE0 has 1/ε∞ = 0.246 of exact exchange, by the film's calculated ε∞, and HISS is a double range-separated hybrid. An even number of electrons was relaxed without spin, and then tested for a lower magnetic state in r²SCAN, but in the hybrids only at saddles with a narrow gap. \"HSE06, relaxed\" is no single point, but has each structure converged again in HSE06. At each charge DFT relaxed starting structures about the site, and for a full shell that stayed there a learned potential proposed more. The lowest form at the site was taken, which needn't be the lowest in the cell. Where hops were searched, it then settled, step by step, into any lower minimum that it reaches with its electrons kept, either over less than 0.2 eV or, if that minimum is no hop away, by a way no higher than its lowest hop. Values are for the settled form unless they say otherwise. H was searched throughout one sphere, of radius 3.5 Å about an O, so its forms lie at different places. At +1 it's a hydroxyl. At −1 it was searched as H⁻ on metal, and separately as a hydroxyl beside two electrons that metals trap within 4.2 Å of the H, and a level takes the lower of those in each method unless it says otherwise. That second search mostly began by drawing two metals together as the O between them made way. It had no learned potential, hops or settling, so how fast its form arises is unknown, and charge 0 wasn't started from it. A formation energy has the Fermi level at the conduction edge, counts O from ½O₂ and H from ½H₂ at rest, and has Kumagai and Oba's correction for a charge's images. A level (q/q′) is the Fermi level at which those charges tie. Levels are counted from the same method's conduction edge in the perfect cell, with its atoms at rest, so a negative one is in the gap and a positive one in the band. A hop moves an O or H by over 1.5 Å to another site, or changes what an H is bonded to. It keeps any trapped electrons at every minimum and saddle on its way, and in r²SCAN has a barrier back of at least 0.15 eV. Its barrier is r²SCAN's highest saddle over the start, with no zero-point energy or correction for images. Where it has several, those within 0.1 eV of that one were tested too, and some lower ones, as where its prefactor is large. Its rate adds the waiting time over any of them that lengthens the wait by a quarter or more in some method. An untested one may still be the slowest. A rate is along that one way, and counts no time in any minimum but the start. A hop's end may fall further. A single hop may be undone, so these aren't the activation energies of diffusion. Rates are from harmonic transition-state theory with quantum modes and no thermal expansion, times Skodje and Truhlar's tunnelling factor for a parabolic barrier. A prefactor is one saddle's rate divided by exp(−barrier/kT), so it includes the zero-point energy, which the barrier leaves out. Every method's rate has r²SCAN's prefactor, in which any other mode within 15 cm⁻¹ of zero counts as 15. A site that has no such form, as one that traps nothing, has no value. A hop is a site's lowest of its sort in r²SCAN, even where the defect would sooner ionise. A site has no value where none of that sort was converged, and may have none where its search suggests a lower one, so those that have one needn't be typical. Nor has it one in a method in which the hop is shallow, with a filled level at its start or a counted saddle over the conduction edge or within 0.3 eV of it. Two sites of a cell that give the same values, as where they lead to one form, count once. Each quantity is over the sites that have it in all the methods shown, and a method that lacks over a fifth of its sites isn't shown. Sites are grouped by the metals about the vacant site, the hydroxyl's O or the hydride, and for a level about the O that was taken out.", "film's_making": "The film is modelled by 8 cubic, periodic and stoichiometric cells of 168 atoms, with no surface and no hydrogen of their own. A learned potential cooled each from a melt, at 30 K/ps from 1,900 to 700 K, at no pressure. Most compositions were cooled more slowly, but those like this one then tend to crystallise. r²SCAN relaxed the cells to zero pressure, though a cube keeps a shear stress of about 1 GPa, and aged them: it put a vacancy (neutral, and +2) or a proton at each O, or a hydride beside each metal atom, relaxed, undid that and relaxed again, and kept any form that was over 0.04 eV lower with no O–O or metal–metal bond. A wider search can still find lower ones. A sputtered or ALD film isn't made so, and its structure may differ.", "known_errors": {"levels": "At 34 sites r²SCAN's search was repeated with twice the effort and another seed. Of their 60 forms, 49 kept their energy within 0.05 eV. Seven came out lower, by up to 0.4 eV (about 30% of r²SCAN's gap), and four higher, by up to 0.75. Forms in five compositions were relaxed again in cells eight times as large, in r²SCAN at the lower cutoff and with no new search. Some bare vacancies then gave their electrons to the band, and fell by 0.4 to 1.5 eV (30% of r²SCAN's gap or more), so the small cell can hold forms that a film wouldn't. They were all three neutral ones whose filled level lay within 0.3 eV of the conduction edge, three of 13 from there to 0.7, and seven of nine at +1 within 0.6, but none of 13 deeper forms. With electrons kept at the defect, 39 levels moved by 0.05 eV (root mean square; 4% of that gap), and 81 formation energies by 0.06, but 20 others, in which more than five atoms move over 0.5 Å, by 0.18 (15%). At the same structures, 16 r²SCAN levels differed in VASP by 0.04 eV, and 40 formation energies by 0.07 (root mean squares; 3 and 5% of the gap). From each method's conduction edge, 29 levels lay on average 0.57 eV higher in r²SCAN than in the RPA with G₀W₀'s edge, and 0.40 higher in HSE06 (19 and 14% of G₀W₀'s gap). DD-PBE0's and HISS's differed from the RPA's by 2 and 5% of it (root mean squares), though their gaps are 17% wider. Those tests were made before the hydroxyl was searched at −1. With about twice the starts its energy stayed within 0.05 eV at 17 of 24 sites, fell at six, by up to 0.3 eV (about 25% of r²SCAN's gap), and rose at one, by 0.4. A site then also starts from the whole cell's other minima, which lowered about one in eight, by a median of 0.3 eV and up to 1.2. Others may be missed by as much. In cells eight times as large, 20 forms with two electrons trapped beside one H were relaxed again too. Five of the nine whose filled level lay over r²SCAN's conduction edge or within 0.3 eV of it gave them to the band, but none of 11 deeper ones. With their electrons kept, their levels moved by 0.05 eV (root mean square; 3% of r²SCAN's gap). With the hydroxyl, 13 r²SCAN levels differed in VASP by 0.02 eV (2% of the gap), and 11 lay on average 0.57 eV over the RPA's, HSE06's 0.36 over, DD-PBE0's 0.04 under and HISS's 0.06 over (19, 12, 1 and 2% of G₀W₀'s gap). The correction for images puts its whole charge at the H, which by a model of two point charges lowers its level by about 0.02 eV.", "hops": "At 34 sites r²SCAN's search was repeated with twice the effort and another seed. Of their 50 lowest barriers, 37 stayed within 0.05 eV. The rest moved by a median of 24%, and three several-fold, mostly as the defect began in another form. At the full cutoff and with opposite finite differences, 12 hops' r²SCAN prefactors moved by 0.08 of a decade (root mean square; 20%), but the harmonic approximation itself wasn't tested. Converged again in cells eight times as large, in r²SCAN at the lower cutoff, 61 barriers moved by 0.10 eV (root mean square; 12% of their mean), and most where the defect rearranges the film widely. Nine more had saddles whose filled level lay over r²SCAN's conduction edge or within 0.3 eV of it, and at least four of those ionised. Even with their electrons kept at the defect, the nine fell by 25% on average (17% in HSE06 at those structures), and two by over 75%. At the same structures, 31 r²SCAN barriers differed in VASP by 0.05 eV (root mean square; 6%). Against the RPA at the same structures, 36 barriers of defects with H were on average 12% lower in r²SCAN, and 7 to 8% in HSE06 and DD-PBE0, while HISS's scattered by 12%. For 24 of bare vacancies, the root mean square difference was 5% in HSE06 and DD-PBE0, 10% in r²SCAN and 14% in HISS. "}, "lab_check": {"levels": "We found no measured thermodynamic level or formation energy of this defect in an amorphous film, so those and their trends with composition are unchecked. r²SCAN and HSE06 make H a shallow donor in crystalline ZnO, In₂O₃ and β-Ga₂O₃, as H or muonium is observed to be, while DD-PBE0 and HISS put its (+1/−1) level 0.3 eV under β-Ga₂O₃'s conduction edge. In dense amorphous InGaZnO₄ each method makes the lowest H⁺ stabler than the lowest H⁻ up to the conduction edge, in all eight cells, and in HSE06 no neutral atom was stable at any of 58 sites, as measured carriers and muons imply. A hydroxyl beside two trapped electrons, which was searched after that check, is stabler than the cell's lowest H⁺ at the edge in one of them in DD-PBE0 and HISS, and in none in r²SCAN or HSE06. With no bar set, H⁻'s filled level there (at the 50 or so sites where it stood out from the valence band) was on average 27% shallower in HSE06 than a measured state that grows with H but may be OH's, and 3 to 6% deeper in HISS and DD-PBE0. Five of hydrogen's harmonic wavenumbers in crystalline ZnO and In₂O₃ were 5.3% from measured ones in r²SCAN (root mean square, with the stretches' anharmonicity taken out), which just misses our bar of 5%. HSE06's gap of amorphous InGaZnO₄ is 21% under measured ones, and DD-PBE0's and HISS's are 8 to 9% over.", "hops": "We found no measurement of single hops in a film, or of H⁻'s, so only H⁺'s long-range diffusion was tested. For H⁺ in crystalline In₂O₃, HSE06's diffusivity at 450 °C was 6 times the measured one, within our bar of 30 times, but its activation energy was 44% (0.21 eV) too high, which misses our bar of 25%. In amorphous InGaZnO₄, HSE06's diffusivity (a geometric mean of eight cells) was off from four measured ones by a factor of 12 (from the logarithms' root mean square), within the bar of 30, being about 12 times too low at 100 °C and 19 times too high at 400. Its activation energy was 54% (0.44 eV) over the slope through those four, which misses the bar of 25%, and the other methods' were 46 to 68% over. The search was widened after the first comparison, in which HSE06 had a factor of 14 and 61%. The four are from one study, by way of a later paper's figure, of films rich in H whose ratio we took to be 1:1:1, and don't lie on one line: deuterium's slope up to 200 °C is 0.89 eV, and H's from 300 °C is 1.29. In crystalline ZnO, where we set no bar as measured slopes disagree, HSE06's diffusivity at 300 °C was about 85 times two measured ones, which traps may lower. Models of films' anneals and transistors' drift that were built on like calculations have missed their tests against measurements."}, "density_g/cm³": 6.48, "sites": "32 in 8 cells, each chosen at random, apart from its cell's others", "of_which_are_in_a_lower_form_of_their_cell,_to_which_the_defect_led,_and_needn't_be_typical": 1, "the level (+1/−1) from the conduction edge, in eV": {"sites": 26, "note": "At 17 of those 26 sites it rests on a form that is shallow in r²SCAN, with a filled level over the conduction edge or within 0.3 eV of it, and half or more of such forms ionised in a larger cell."}, "the level (+1/−1) from the conduction edge once each charge has made the most downhill of its lowest few hops, if any, in eV": {"sites": 26, "note": "At 17 of those 26 sites it rests on a form that is shallow in r²SCAN, with a filled level over the conduction edge or within 0.3 eV of it, and half or more of such forms ionised in a larger cell."}, "the formation energy at charge +1, in eV": {"sites": 29}, "the formation energy at charge −1, in eV": {"sites": 26, "note": "At 17 of those 26 sites it rests on a form that is shallow in r²SCAN, with a filled level over the conduction edge or within 0.3 eV of it, and half or more of such forms ionised in a larger cell."}, "the highest filled Kohn–Sham level with over 8% on H, where that is near or over the valence edge, at charge −1, from the conduction edge, in eV": {"sites": 24, "note": "It leaves out any site whose level is buried in the valence band in one of these methods, and so may be too shallow. At 1 of those 24 sites it rests on a form that is shallow in r²SCAN, with a filled level over the conduction edge or within 0.3 eV of it, and half or more of such forms ionised in a larger cell."}, "the trapped electrons' Kohn–Sham level, where it's the highest filled one, at charge −1, from the conduction edge, in eV": {"sites": 27, "note": "It leaves out any site whose level is buried in the valence band in one of these methods, and so may be too shallow. At 22 of those 27 sites it rests on a form that is shallow in r²SCAN, with a filled level over the conduction edge or within 0.3 eV of it, and half or more of such forms ionised in a larger cell."}, "the level (+1/−1) from the conduction edge with H⁻ alone at −1, in eV": {"sites": 28, "note": "At 1 of those 28 sites it rests on a form that is shallow in r²SCAN, with a filled level over the conduction edge or within 0.3 eV of it, and half or more of such forms ionised in a larger cell."}, "the formation energy at charge −1 with H⁻ alone, in eV": {"sites": 30, "note": "At 1 of those 30 sites it rests on a form that is shallow in r²SCAN, with a filled level over the conduction edge or within 0.3 eV of it, and half or more of such forms ionised in a larger cell."}, "the energy at charge −1 of the hydroxyl beside trapped electrons, over H⁻'s, in eV": {"sites": 27, "note": "At 21 of those 27 sites it rests on a form that is shallow in r²SCAN, with a filled level over the conduction edge or within 0.3 eV of it, and half or more of such forms ionised in a larger cell."}, "the barrier of the lowest hop found at charge +1 (the proton moves to another O), in eV": {"sites": 22}, "log10 of the rate per second of the lowest hop found at charge +1 (the proton moves to another O), at 100 °C": {"sites": 23}, "log10 of the rate per second of the lowest hop found at charge +1 (the proton moves to another O), at 250 °C": {"sites": 22}, "log10 of the rate per second of the lowest hop found at charge +1 (the proton moves to another O), at 400 °C": {"sites": 22, "note": "At 1 of the 32 sites the hop is too fast for the theory in some method, and the mean takes its formula's rate all the same, up to kT/h."}, "the barrier of the lowest hop found at charge −1 (H moves among the metals), in eV": {"sites": 26, "note": "In r²SCAN the defect would probably ionise first at 12 of them, and the hop is shallow at 11 of them, where a larger cell would probably lower its barrier."}, "log10 of the rate per second of the lowest hop found at charge −1 (H moves among the metals), at 100 °C": {"sites": 26, "note": "At 1 of the 32 sites the hop is too fast for the theory in some method, and the mean takes its formula's rate all the same, up to kT/h."}, "log10 of the rate per second of the lowest hop found at charge −1 (H moves among the metals), at 250 °C": {"sites": 26, "note": "At 1 of the 32 sites the hop is too fast for the theory in some method, and the mean takes its formula's rate all the same, up to kT/h."}, "log10 of the rate per second of the lowest hop found at charge −1 (H moves among the metals), at 400 °C": {"sites": 26, "note": "At 1 of the 32 sites the hop is too fast for the theory in some method, and the mean takes its formula's rate all the same, up to kT/h."}, "the barrier of the lowest hop found at charge −1 (from H on metal to a hydroxyl), in eV": {"sites": 9, "note": "In r²SCAN the defect would probably ionise first at 5 of them, and the hop is shallow at 7 of them, where a larger cell would probably lower its barrier."}, "log10 of the rate per second of the lowest hop found at charge −1 (from H on metal to a hydroxyl), at 100 °C": {"sites": 9}, "log10 of the rate per second of the lowest hop found at charge −1 (from H on metal to a hydroxyl), at 250 °C": {"sites": 9}, "log10 of the rate per second of the lowest hop found at charge −1 (from H on metal to a hydroxyl), at 400 °C": {"sites": 9}}